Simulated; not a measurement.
{"conductor": "Ta2Si (CuAl2 type)", "space_group": "I4/mcm (140)", "shape": "a free-standing (101) film with both faces ending in Ta that, as cut, lies 0.34 Å above the next layer, of Si", "atoms_in_the_bare_cut's_repeat": "Ta4Si2", "nominal_thickness_nm_at_r²SCAN's_lattice": 0.39, "series": ["The (101) films of Ta2Si (CuAl2 type) with both faces ending in Ta that, as cut, lies 0.34 Å above the next layer, of Si"], "about": "The ballistic conductance counts the channels that are open along the current, with the atoms at rest. It's the most that this perfect periodic structure could pass, with ideal contacts, and isn't a resistivity: a real line conducts far less once it's longer than a mean free path, and roughness can scatter its surface's states most.", "method": "Plane-wave PAW DFT in VASP, in r²SCAN, PBEsol, RPBE and PBEsol+SOC, at 450 eV, with the datasets Si and Ta_pv, about 15 Å of vacuum and no dipole correction. The structure is r²SCAN's, and in PBEsol and RPBE it's scaled evenly to that method's own bulk volume, without being relaxed again. PBEsol+SOC adds spin–orbit coupling to PBEsol's converged potential, without further self-consistency. The self-consistent run, which gives the work function, has a Gaussian smearing of 0.06 eV, and k-points that span 60 Å or more. In its fixed potential we took the bands and their slopes at 1408 k-points in r²SCAN, on a mesh that is 3 times as fine near the Fermi level. Our own script then continued each level linearly across its cell of that mesh, found the chemical potential at 300 K, and averaged the number of open channels over the electrons' energies. The bulk's values are calculated likewise, along the same direction. The nominal thickness is that of a layer that holds the conductor's atoms at the bulk's mean volume for an atom. The excess energy is at 0 K, over as much of the bulk crystal as its atoms make. 1 fΩ m² is 10⁻¹⁵ Ω m², and one quantum is 77.5 µS.", "structure_found_by": "It's a flat cut through the crystal. It keeps r²SCAN's bulk lattice along its plane, in the shortest repeat. PBEsol relaxed all its atoms, both as cut and from a shaken start with no symmetry. The shaken one ended no lower, to within 4 meV, so r²SCAN then relaxed the other. Longer repeats and other packings weren't searched, so it needn't be the lowest form, and a real film might reconstruct or break up. r²SCAN's relaxation has 0.1 eV of smearing, and k-points that span 40 Å or more. With those it also tried a start with parallel moments and one with mixed signs. No moment of 0.1 μB stayed that lowers the cell by 3 meV, so the final runs start with no spin.", "tests": "Our sums gave free electrons' exact conductance within 1% in one, two and three dimensions, but they can miscount at a node or a small gap, usually upwards, unless the mesh there is very fine. Several metals' bulk conductances are within about 1% of those that a second code, our DFT code, gave by another method, and CoSi's and CuAl2's within 3%. A finer mesh moved most tested bulks' by at most about 1%. In seven films, of Cu, Ru, Mo, NiAl, MoP, CoSi and NbAs, a cutoff of 600 eV, 5 Å more vacuum, denser k-points or a finer mesh for the bands moved r²SCAN's conductance by at most 1.1%, its excess energy by 0.4% and its work function by 0.03 eV (0.7%). ", "lab_check": "The conductance hasn't been checked against measurements. The work functions missed our check, on 24 clean faces of ten elements, in films of 1.5 nm or more, against Derry, Kern and Worth's recommended values (as arXiv:1902.07811 quotes them). On average r²SCAN's were 0.28 eV (5.9%) off, PBEsol's 0.20 eV (4.2%) and RPBE's 0.41 eV (8.7%), mostly too low, where our mark was 5%. Their changes between faces were 38 to 43% off, against a mark of 35%, though about 89% had the right sign.", "results": {"r²SCAN": {"ballistic_conductance_along": {"[1-1-1]": {"in_quanta_of_2e2_over_h_per_nm_of_width": 2.34, "per_area_of_the_cross_section_per_fOhm_m2": 0.463, "the_bulk's_per_fOhm_m2": 0.457, "over_the_bulk's": 1.01, "quanta_with_the_chemical_potential_shifted_by_eV": {"-0.2": 3.29, "-0.1": 2.61, "+0.1": 1.94, "+0.2": 1.79}, "conductivity_over_the_bulk's_if_all_states_had_one_lifetime": 0.697}, "[010]": {"in_quanta_of_2e2_over_h_per_nm_of_width": 3.32, "per_area_of_the_cross_section_per_fOhm_m2": 0.658, "the_bulk's_per_fOhm_m2": 0.412, "over_the_bulk's": 1.6, "quanta_with_the_chemical_potential_shifted_by_eV": {"-0.2": 4.45, "-0.1": 3.73, "+0.1": 3.1, "+0.2": 2.54}, "conductivity_over_the_bulk's_if_all_states_had_one_lifetime": 1.62}}, "density_of_states_at_the_chemical_potential_per_eV_and_atom_of_the_conductor": 0.841, "the_bulk's_density_of_states": 0.48, "work_function_eV": 4.15, "excess_energy_eV_per_atom": 1.325, "excess_energy_per_nominal_surface_J_m2": 2.59}, "PBEsol": {"lengths_scaled_by": 0.9956, "ballistic_conductance_along": {"[1-1-1]": {"in_quanta_of_2e2_over_h_per_nm_of_width": 2.69, "per_area_of_the_cross_section_per_fOhm_m2": 0.534, "the_bulk's_per_fOhm_m2": 0.442, "over_the_bulk's": 1.21, "quanta_with_the_chemical_potential_shifted_by_eV": {"-0.2": 3.42, "-0.1": 2.98, "+0.1": 2.16, "+0.2": 1.99}, "conductivity_over_the_bulk's_if_all_states_had_one_lifetime": 0.862}, "[010]": {"in_quanta_of_2e2_over_h_per_nm_of_width": 3.65, "per_area_of_the_cross_section_per_fOhm_m2": 0.726, "the_bulk's_per_fOhm_m2": 0.395, "over_the_bulk's": 1.84, "quanta_with_the_chemical_potential_shifted_by_eV": {"-0.2": 4.41, "-0.1": 3.98, "+0.1": 3.42, "+0.2": 2.79}, "conductivity_over_the_bulk's_if_all_states_had_one_lifetime": 1.91}}, "density_of_states_at_the_chemical_potential_per_eV_and_atom_of_the_conductor": 0.975, "the_bulk's_density_of_states": 0.499, "work_function_eV": 4.23, "excess_energy_eV_per_atom": 1.371, "excess_energy_per_nominal_surface_J_m2": 2.7}, "RPBE": {"lengths_scaled_by": 1.009, "ballistic_conductance_along": {"[1-1-1]": {"in_quanta_of_2e2_over_h_per_nm_of_width": 2.47, "per_area_of_the_cross_section_per_fOhm_m2": 0.484, "the_bulk's_per_fOhm_m2": 0.443, "over_the_bulk's": 1.09, "quanta_with_the_chemical_potential_shifted_by_eV": {"-0.2": 3.4, "-0.1": 2.84, "+0.1": 2.0, "+0.2": 1.92}, "conductivity_over_the_bulk's_if_all_states_had_one_lifetime": 0.764}, "[010]": {"in_quanta_of_2e2_over_h_per_nm_of_width": 3.42, "per_area_of_the_cross_section_per_fOhm_m2": 0.671, "the_bulk's_per_fOhm_m2": 0.401, "over_the_bulk's": 1.67, "quanta_with_the_chemical_potential_shifted_by_eV": {"-0.2": 4.47, "-0.1": 3.91, "+0.1": 3.16, "+0.2": 2.67}, "conductivity_over_the_bulk's_if_all_states_had_one_lifetime": 1.71}}, "density_of_states_at_the_chemical_potential_per_eV_and_atom_of_the_conductor": 0.959, "the_bulk's_density_of_states": 0.529, "work_function_eV": 4.01, "excess_energy_eV_per_atom": 1.182, "excess_energy_per_nominal_surface_J_m2": 2.27}, "PBEsol+SOC": {"lengths_scaled_by": 0.9956, "ballistic_conductance_along": {"[1-1-1]": {"in_quanta_of_2e2_over_h_per_nm_of_width": 2.28, "per_area_of_the_cross_section_per_fOhm_m2": 0.454, "the_bulk's_per_fOhm_m2": 0.295, "over_the_bulk's": 1.54, "quanta_with_the_chemical_potential_shifted_by_eV": {"-0.2": 3.06, "-0.1": 2.71, "+0.1": 2.05, "+0.2": 1.95}, "conductivity_over_the_bulk's_if_all_states_had_one_lifetime": 1.14}, "[010]": {"in_quanta_of_2e2_over_h_per_nm_of_width": 3.15, "per_area_of_the_cross_section_per_fOhm_m2": 0.626, "the_bulk's_per_fOhm_m2": 0.257, "over_the_bulk's": 2.43, "quanta_with_the_chemical_potential_shifted_by_eV": {"-0.2": 4.09, "-0.1": 3.74, "+0.1": 3.32, "+0.2": 2.8}, "conductivity_over_the_bulk's_if_all_states_had_one_lifetime": 2.58}}, "density_of_states_at_the_chemical_potential_per_eV_and_atom_of_the_conductor": 0.893, "the_bulk's_density_of_states": 0.335}}, "agreement_on_the_conductance_per_area": {"[1-1-1]": {"range_across_methods_as_percent_of_their_mean": 17, "it_is": "within 3% of the bulk's in at least one method"}, "[010]": {"range_across_methods_as_percent_of_their_mean": 15, "it_is": "above the bulk's in every method"}}, "inside_the_film": {"about": "In r²SCAN. The shares of the conductance along [1-1-1] weigh each state by its projections on the atoms' spheres, which favour d orbitals.", "layers": 6, "spacings_of_the_top_layers_in_the_bulk_and_here_A": [[0.338, -0.092], [0.338, 0.766], [1.28, 0.865]], "percent_of_the_conductance_by_layer_from_the_top": [["Ta", 24.3], ["Si", 4.2], ["Ta", 21.6], ["Ta", 21.6], ["Si", 4.2], ["Ta", 24.3]]}, "structure_in_r²SCAN": {"repeat_A": [[5.0425, 0.0, 0.0], [1.2677, 4.8805, 0.0]], "currents'_directions": {"[1-1-1]": [1.0, 0.0, 0.0], "[010]": [0.612, -0.791, 0.0]}, "atoms_A": [["Ta", 0.755, 1.864, 7.693], ["Si", 4.403, -0.421, 7.601], ["Ta", 1.945, -1.169, 8.367], ["Ta", 3.097, 1.169, 9.233], ["Si", 0.64, 0.421, 9.999], ["Ta", -0.755, -1.864, 9.907]]}, "run_times": ["r²SCAN relaxation of a bulk crystal, in VASP, 2 runs (6 atoms): 117 to 229 s each on 16 vCPUs (AMD EPYC, Intel Xeon).", "r²SCAN bands of a bulk crystal, in VASP (6 atoms): 368 s on 32 vCPUs (Intel Xeon).", "PBEsol relaxation of a bulk crystal, in VASP, 2 runs (6 atoms): 30 to 175 s each on 16 vCPUs (Intel Xeon).", "PBEsol bands of a bulk crystal, in VASP (6 atoms): 208 s on 32 vCPUs (Intel Xeon).", "RPBE relaxation of a bulk crystal, in VASP, 2 runs (6 atoms): 35 to 297 s each on 16 vCPUs (AMD EPYC, Intel Xeon).", "RPBE bands of a bulk crystal, in VASP (6 atoms): 155 s on 32 vCPUs (AMD EPYC).", "PBEsol bands with spin–orbit coupling of a bulk crystal, in VASP (6 atoms): 788 s on 32 vCPUs (Intel Xeon).", "PBEsol relaxation of a film, in VASP, 2 runs (6 atoms): 194 to 480 s each on 16 vCPUs (AMD EPYC, Intel Xeon).", "r²SCAN relaxation of a film, in VASP (6 atoms): 585 s on 16 vCPUs (Intel Xeon).", "r²SCAN single point of a film, in VASP, 2 runs (6 atoms): 584 to 605 s each on 16 vCPUs (AMD EPYC, Intel Xeon).", "r²SCAN bands of a film, in VASP (6 atoms): 8,672 s on 16 vCPUs (AMD EPYC).", "r²SCAN single point of a bulk crystal, in VASP (6 atoms): 1,065 s on 16 vCPUs (AMD EPYC).", "PBEsol bands of a film, in VASP (6 atoms): 2,043 s on 16 vCPUs (AMD EPYC).", "PBEsol single point of a bulk crystal, in VASP (6 atoms): 654 s on 16 vCPUs (Intel Xeon).", "RPBE bands of a film, in VASP (6 atoms): 2,922 s on 16 vCPUs (Intel Xeon).", "RPBE single point of a bulk crystal, in VASP (6 atoms): 448 s on 16 vCPUs (AMD EPYC).", "PBEsol bands with spin–orbit coupling of a film, in VASP (6 atoms): 12,734 s on 16 vCPUs (AMD EPYC)."]}